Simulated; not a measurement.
{"formula": "LaMnO3", "space_group": "Pm-3m", "property": "magnetic ground state among collinear orders", "method": {"name": "r²SCAN+U (U = 1.7 eV on Mn)", "program": "dft", "known_error": "On oxides and halides with a U in our tests, it told rightly whether a magnet has a net moment or is an antiferromagnet in 158 of 184, missed measured ordered moments by 0.3 μB on average, and gave an order to 10 of 11 that really have none. Its competing phases and elements may have used any of our builds. Put on one zero, their energies agreed within 0.13 meV per atom in nine of ten, but about one magnetic run in fifty ended in another state."}, "notes": ["The moments are spins alone, and a site's is that within a sphere whose radius is about 0.4 of its atom's shortest bond.", "The polarisation is averaged over about 0.1 eV."], "caution": "Some of these results are doubtful; see the notes after them.", "structure": {"cell": {"a": 3.907}, "sites": [["La", "1a", 0, 0, 0], ["Mn", "1b", 0.5, 0.5, 0.5], ["O", "3c", 0, 0.5, 0.5]], "relaxed_in": "r²SCAN+U (U = 1.7 eV on Mn)", "starting_structure": "a calculated one from the Alexandria database"}, "values": {"magnetic_order": "ferromagnetic", "kind_of_order_is_decided_in_this_method": false, "net_moment_μB_per_formula_unit": 4.0, "magnetisation_T": 0.78, "site_moments_μB": {"Mn": 3.43}, "spin_polarisation_at_fermi_level_percent": 100, "whole_band_gap_of_the_insulating_spin_eV": 3.83, "list_of_orders": [{"order": "parallel spins", "energy_meV_per_magnetic_atom": 0}, {"order": "spins opposed in 1/6 of the Mn–Mn pairs at 3.91 Å", "energy_meV_per_magnetic_atom": 46}, {"order": "spins opposed in 1/3 of the Mn–Mn pairs at 3.91 Å", "energy_meV_per_magnetic_atom": 132}, {"order": "spins opposed in 2/3 of the Mn–Mn pairs at 3.91 Å", "energy_meV_per_magnetic_atom": 331}, {"order": "spins opposed in all of the Mn–Mn pairs at 3.91 Å", "energy_meV_per_magnetic_atom": 556}]}, "measured": ["Measured on LaMnO3 (Pnma): ordered moment 3.7 μB (for Mn).", "Measured on LaMnO3 (orthorhombic, Pnma): ordered moment 3.87 μB (for Mn)."], "ground_state": {"method": "r²SCAN+U", "program": "dft", "energy_above_hull_meV_per_atom": 50}, "notes_on_the_results": {"notes": ["By their coarse meshes of k-points, the list's energies can be several meV off.", "The crystal lies 50 meV per atom above another structure of this formula, a measured one (COD 1006141) in space group Pnma.", "The pairs that O bridges at over 140° are Mn–O–Mn at 3.91 Å (180°).", "This is the lowest state found from five collinear starts. The list's distances and energies, per Mn, are from rougher runs with fewer k-points, on the structure relaxed from parallel spins. With the two compared states relaxed and with the full k-points, the best other state lies 41 meV per Mn higher. The best other state turns over less often than the simplest orders do, as with two layers up and two down, or unevenly, as with one spin in four. Against parallel spins, the lowest of the simplest lies at +134 meV per Mn with the full k-points.", "The Mn ions lie on a symmetry axis and, by a rough count from the net moment, may have their d level partly filled, and no run started from a Jahn–Teller distortion that alternates from ion to ion. So r²SCAN+U could have missed a gap that needs such a distortion, or an order of the orbitals or charges.", "The electrons with a U may settle in several states, and this is the lowest that a search found in this cell.", "It is a half-metal, with its gap in the minority spin.", "The crystal comes out as a metal with its U, which suits insulators: a U favours moments, and an order of charges or orbitals that would open a gap can be missed."]}}